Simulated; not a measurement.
{"series": "Responses to fields and strains: AlN with n In on cation sites and n Y on cation sites, in a cell of 48 formula units, stress-free", "what_changes": "the number n", "about": "These values are gathered from the members' own records, and the series may have further members that aren't given here. A pair of members is compared in the methods that have both. The methods disagree on it if two put it in opposite orders, each by more than any stated margin, and it's otherwise too close to tell if one is within that margin. Signs are counted likewise. A percentage is null where the mean size is within the margin. Agreement between methods doesn't show that they're right.", "quantities": [{"quantity": "the wurtzite phase's static permittivity along c", "methods_and_checks": ["DFT, for one domain at 0 K, from structures that the learned potential PET-MAD proposed. Each functional has its own relaxations. Against measurements, the static permittivity of stress-free cells in r²SCAN+rVV10 had errors of −35 to +15% (9 values) in AlN and its alloys."], "members": [{"member": "n = 0 (Al48N48)", "r²SCAN+rVV10": 9.15, "r²SCAN": 9.17, "PBEsol": 9.79, "LDA": 9.53, "HSE06": 9.15}, {"member": "n = 2 (Al44In2Y2N48)", "r²SCAN+rVV10": 9.81, "r²SCAN": 9.84, "PBEsol": 10.49, "LDA": 10.21, "HSE06": 9.78}, {"member": "n = 4 (Al40In4Y4N48)", "r²SCAN+rVV10": 10.44, "r²SCAN": 10.48, "PBEsol": 11.14, "LDA": 10.84, "HSE06": 10.37}, {"member": "n = 6 (Al36In6Y6N48)", "r²SCAN+rVV10": 11.4, "r²SCAN": 11.44, "PBEsol": 12.1, "LDA": 11.78, "HSE06": 11.26}, {"member": "n = 8 (Al32In8Y8N48)", "r²SCAN+rVV10": 11.72, "r²SCAN": 11.77, "PBEsol": 12.46, "LDA": 12.11, "HSE06": 11.56}], "agreement": {"margin": 0.05, "all methods": {"on_each_member's_sign": {"agree": 5, "disagree": 0}, "on_each_pair's_order": {"agree": 10, "disagree": 0}}, "r²SCAN against r²SCAN+rVV10": {"on_each_member's_sign": {"agree": 5, "disagree": 0}, "on_each_pair's_order": {"agree": 10, "disagree": 0}, "mean_difference": 0.036, "mean_absolute_difference_as_percent_of_the_mean_size": 0.3, "mean_absolute_difference_in_changes_between_members_as_percent_of_their_mean_size": 1.0}, "PBEsol against r²SCAN+rVV10": {"on_each_member's_sign": {"agree": 5, "disagree": 0}, "on_each_pair's_order": {"agree": 10, "disagree": 0}, "mean_difference": 0.692, "mean_absolute_difference_as_percent_of_the_mean_size": 6.6, "mean_absolute_difference_in_changes_between_members_as_percent_of_their_mean_size": 3.3}, "LDA against r²SCAN+rVV10": {"on_each_member's_sign": {"agree": 5, "disagree": 0}, "on_each_pair's_order": {"agree": 10, "disagree": 0}, "mean_difference": 0.39, "mean_absolute_difference_as_percent_of_the_mean_size": 3.7, "mean_absolute_difference_in_changes_between_members_as_percent_of_their_mean_size": 0.9}, "HSE06 against r²SCAN+rVV10": {"on_each_member's_sign": {"agree": 5, "disagree": 0}, "on_each_pair's_order": {"agree": 10, "disagree": 0}, "mean_difference": -0.08, "mean_absolute_difference_as_percent_of_the_mean_size": 0.8, "mean_absolute_difference_in_changes_between_members_as_percent_of_their_mean_size": 6.4}}}, {"quantity": "the wurtzite phase's e33, in C/m²", "methods_and_checks": ["DFT, for one domain at 0 K, from structures that the learned potential PET-MAD proposed. Each functional has its own relaxations. Against measurements, the constants e of stress-free cells in r²SCAN+rVV10 had errors of −13 to +24% (14 values) in AlN and its alloys."], "members": [{"member": "n = 0 (Al48N48)", "r²SCAN+rVV10": 1.51, "r²SCAN": 1.46, "PBEsol": 1.59, "LDA": 1.64, "HSE06": 1.53}, {"member": "n = 2 (Al44In2Y2N48)", "r²SCAN+rVV10": 1.56, "r²SCAN": 1.51, "PBEsol": 1.63, "LDA": 1.7, "HSE06": 1.58}, {"member": "n = 4 (Al40In4Y4N48)", "r²SCAN+rVV10": 1.55, "r²SCAN": 1.5, "PBEsol": 1.61, "LDA": 1.67, "HSE06": 1.56}, {"member": "n = 6 (Al36In6Y6N48)", "r²SCAN+rVV10": 1.7, "r²SCAN": 1.65, "PBEsol": 1.74, "LDA": 1.81, "HSE06": 1.7}, {"member": "n = 8 (Al32In8Y8N48)", "r²SCAN+rVV10": 1.65, "r²SCAN": 1.6, "PBEsol": 1.69, "LDA": 1.75, "HSE06": 1.66}], "agreement": {"margin": 0.015, "all methods": {"on_each_member's_sign": {"agree": 5, "disagree": 0}, "on_each_pair's_order": {"agree": 9, "disagree": 0, "too_close_to_tell": 1}}, "r²SCAN against r²SCAN+rVV10": {"on_each_member's_sign": {"agree": 5, "disagree": 0}, "on_each_pair's_order": {"agree": 9, "disagree": 0, "too_close_to_tell": 1}, "mean_difference": -0.05, "mean_absolute_difference_as_percent_of_the_mean_size": 3.1, "mean_absolute_difference_in_changes_between_members_as_percent_of_their_mean_size": 0.0}, "PBEsol against r²SCAN+rVV10": {"on_each_member's_sign": {"agree": 5, "disagree": 0}, "on_each_pair's_order": {"agree": 9, "disagree": 0, "too_close_to_tell": 1}, "mean_difference": 0.058, "mean_absolute_difference_as_percent_of_the_mean_size": 3.6, "mean_absolute_difference_in_changes_between_members_as_percent_of_their_mean_size": 22.9}, "LDA against r²SCAN+rVV10": {"on_each_member's_sign": {"agree": 5, "disagree": 0}, "on_each_pair's_order": {"agree": 9, "disagree": 0, "too_close_to_tell": 1}, "mean_difference": 0.12, "mean_absolute_difference_as_percent_of_the_mean_size": 7.5, "mean_absolute_difference_in_changes_between_members_as_percent_of_their_mean_size": 20.8}, "HSE06 against r²SCAN+rVV10": {"on_each_member's_sign": {"agree": 5, "disagree": 0}, "on_each_pair's_order": {"agree": 9, "disagree": 0, "too_close_to_tell": 1}, "mean_difference": 0.012, "mean_absolute_difference_as_percent_of_the_mean_size": 0.8, "mean_absolute_difference_in_changes_between_members_as_percent_of_their_mean_size": 10.4}}}, {"quantity": "the wurtzite phase's d33 with its plane clamped, in pm/V", "methods_and_checks": ["DFT, for one domain at 0 K, from structures that the learned potential PET-MAD proposed. Each functional has its own relaxations. Against measurements, the constants d of stress-free cells in r²SCAN+rVV10 had errors of −22 to +28% (9 values) in AlN and its alloys."], "members": [{"member": "n = 0 (Al48N48)", "r²SCAN+rVV10": 3.92, "r²SCAN": 3.81, "PBEsol": 4.48, "LDA": 4.43, "HSE06": 4.02}, {"member": "n = 2 (Al44In2Y2N48)", "r²SCAN+rVV10": 4.46, "r²SCAN": 4.33, "PBEsol": 5.05, "LDA": 5.01, "HSE06": 4.55}, {"member": "n = 4 (Al40In4Y4N48)", "r²SCAN+rVV10": 4.77, "r²SCAN": 4.63, "PBEsol": 5.34, "LDA": 5.28, "HSE06": 4.83}, {"member": "n = 6 (Al36In6Y6N48)", "r²SCAN+rVV10": 5.84, "r²SCAN": 5.66, "PBEsol": 6.42, "LDA": 6.36, "HSE06": 5.85}, {"member": "n = 8 (Al32In8Y8N48)", "r²SCAN+rVV10": 6.0, "r²SCAN": 5.83, "PBEsol": 6.59, "LDA": 6.5, "HSE06": 6.03}], "agreement": {"margin": 0.05, "all methods": {"on_each_member's_sign": {"agree": 5, "disagree": 0}, "on_each_pair's_order": {"agree": 10, "disagree": 0}}, "r²SCAN against r²SCAN+rVV10": {"on_each_member's_sign": {"agree": 5, "disagree": 0}, "on_each_pair's_order": {"agree": 10, "disagree": 0}, "mean_difference": -0.146, "mean_absolute_difference_as_percent_of_the_mean_size": 2.9, "mean_absolute_difference_in_changes_between_members_as_percent_of_their_mean_size": 3.2}, "PBEsol against r²SCAN+rVV10": {"on_each_member's_sign": {"agree": 5, "disagree": 0}, "on_each_pair's_order": {"agree": 10, "disagree": 0}, "mean_difference": 0.578, "mean_absolute_difference_as_percent_of_the_mean_size": 11.6, "mean_absolute_difference_in_changes_between_members_as_percent_of_their_mean_size": 1.4}, "LDA against r²SCAN+rVV10": {"on_each_member's_sign": {"agree": 5, "disagree": 0}, "on_each_pair's_order": {"agree": 10, "disagree": 0}, "mean_difference": 0.518, "mean_absolute_difference_as_percent_of_the_mean_size": 10.4, "mean_absolute_difference_in_changes_between_members_as_percent_of_their_mean_size": 2.0}, "HSE06 against r²SCAN+rVV10": {"on_each_member's_sign": {"agree": 5, "disagree": 0}, "on_each_pair's_order": {"agree": 10, "disagree": 0}, "mean_difference": 0.058, "mean_absolute_difference_as_percent_of_the_mean_size": 1.2, "mean_absolute_difference_in_changes_between_members_as_percent_of_their_mean_size": 4.3}}}, {"quantity": "the wurtzite phase's thickness coupling kt², in %", "methods_and_checks": ["DFT, for one domain at 0 K, from structures that the learned potential PET-MAD proposed. Each functional has its own relaxations. Against measurements, the coupling of stress-free cells in r²SCAN+rVV10 had errors of −4 to +94% (7 values) in AlN and its alloys."], "members": [{"member": "n = 0 (Al48N48)", "r²SCAN+rVV10": 6.8, "r²SCAN": 6.4, "PBEsol": 7.6, "LDA": 7.9, "HSE06": 7.1}, {"member": "n = 2 (Al44In2Y2N48)", "r²SCAN+rVV10": 7.4, "r²SCAN": 7.0, "PBEsol": 8.2, "LDA": 8.6, "HSE06": 7.7}, {"member": "n = 4 (Al40In4Y4N48)", "r²SCAN+rVV10": 7.4, "r²SCAN": 7.0, "PBEsol": 8.0, "LDA": 8.4, "HSE06": 7.6}, {"member": "n = 6 (Al36In6Y6N48)", "r²SCAN+rVV10": 9.0, "r²SCAN": 8.4, "PBEsol": 9.5, "LDA": 9.9, "HSE06": 9.1}, {"member": "n = 8 (Al32In8Y8N48)", "r²SCAN+rVV10": 8.7, "r²SCAN": 8.2, "PBEsol": 9.2, "LDA": 9.6, "HSE06": 8.9}], "agreement": {"margin": 0.15, "all methods": {"on_each_member's_sign": {"agree": 5, "disagree": 0}, "on_each_pair's_order": {"agree": 9, "disagree": 0, "too_close_to_tell": 1}}, "r²SCAN against r²SCAN+rVV10": {"on_each_member's_sign": {"agree": 5, "disagree": 0}, "on_each_pair's_order": {"agree": 9, "disagree": 0, "too_close_to_tell": 1}, "mean_difference": -0.46, "mean_absolute_difference_as_percent_of_the_mean_size": 5.9, "mean_absolute_difference_in_changes_between_members_as_percent_of_their_mean_size": 8.8}, "PBEsol against r²SCAN+rVV10": {"on_each_member's_sign": {"agree": 5, "disagree": 0}, "on_each_pair's_order": {"agree": 9, "disagree": 0, "too_close_to_tell": 1}, "mean_difference": 0.64, "mean_absolute_difference_as_percent_of_the_mean_size": 8.1, "mean_absolute_difference_in_changes_between_members_as_percent_of_their_mean_size": 15.8}, "LDA against r²SCAN+rVV10": {"on_each_member's_sign": {"agree": 5, "disagree": 0}, "on_each_pair's_order": {"agree": 9, "disagree": 0, "too_close_to_tell": 1}, "mean_difference": 1.02, "mean_absolute_difference_as_percent_of_the_mean_size": 13.0, "mean_absolute_difference_in_changes_between_members_as_percent_of_their_mean_size": 14.0}, "HSE06 against r²SCAN+rVV10": {"on_each_member's_sign": {"agree": 5, "disagree": 0}, "on_each_pair's_order": {"agree": 9, "disagree": 0, "too_close_to_tell": 1}, "mean_difference": 0.22, "mean_absolute_difference_as_percent_of_the_mean_size": 2.8, "mean_absolute_difference_in_changes_between_members_as_percent_of_their_mean_size": 8.8}}}, {"quantity": "the wurtzite phase's C33, in GPa", "methods_and_checks": ["DFT, for one domain at 0 K, from structures that the learned potential PET-MAD proposed. Each functional has its own relaxations. Against measurements, the stiffness of stress-free cells in r²SCAN+rVV10 had errors of −16 to +14% (19 values) in AlN and its alloys."], "members": [{"member": "n = 0 (Al48N48)", "r²SCAN+rVV10": 384.0, "r²SCAN": 384.0, "PBEsol": 354.0, "LDA": 371.0, "HSE06": 381.0}, {"member": "n = 2 (Al44In2Y2N48)", "r²SCAN+rVV10": 350.0, "r²SCAN": 350.0, "PBEsol": 323.0, "LDA": 338.0, "HSE06": 347.0}, {"member": "n = 4 (Al40In4Y4N48)", "r²SCAN+rVV10": 326.0, "r²SCAN": 325.0, "PBEsol": 302.0, "LDA": 317.0, "HSE06": 324.0}, {"member": "n = 6 (Al36In6Y6N48)", "r²SCAN+rVV10": 292.0, "r²SCAN": 291.0, "PBEsol": 271.0, "LDA": 284.0, "HSE06": 291.0}, {"member": "n = 8 (Al32In8Y8N48)", "r²SCAN+rVV10": 276.0, "r²SCAN": 275.0, "PBEsol": 257.0, "LDA": 270.0, "HSE06": 275.0}], "agreement": {"margin": 1.5, "all methods": {"on_each_member's_sign": {"agree": 5, "disagree": 0}, "on_each_pair's_order": {"agree": 10, "disagree": 0}}, "r²SCAN against r²SCAN+rVV10": {"on_each_member's_sign": {"agree": 5, "disagree": 0}, "on_each_pair's_order": {"agree": 10, "disagree": 0}, "mean_difference": -0.6, "mean_absolute_difference_as_percent_of_the_mean_size": 0.2, "mean_absolute_difference_in_changes_between_members_as_percent_of_their_mean_size": 1.1}, "PBEsol against r²SCAN+rVV10": {"on_each_member's_sign": {"agree": 5, "disagree": 0}, "on_each_pair's_order": {"agree": 10, "disagree": 0}, "mean_difference": -24.2, "mean_absolute_difference_as_percent_of_the_mean_size": 7.4, "mean_absolute_difference_in_changes_between_members_as_percent_of_their_mean_size": 10.2}, "LDA against r²SCAN+rVV10": {"on_each_member's_sign": {"agree": 5, "disagree": 0}, "on_each_pair's_order": {"agree": 10, "disagree": 0}, "mean_difference": -9.6, "mean_absolute_difference_as_percent_of_the_mean_size": 2.9, "mean_absolute_difference_in_changes_between_members_as_percent_of_their_mean_size": 6.6}, "HSE06 against r²SCAN+rVV10": {"on_each_member's_sign": {"agree": 5, "disagree": 0}, "on_each_pair's_order": {"agree": 10, "disagree": 0}, "mean_difference": -2.0, "mean_absolute_difference_as_percent_of_the_mean_size": 0.6, "mean_absolute_difference_in_changes_between_members_as_percent_of_their_mean_size": 2.2}}}]}